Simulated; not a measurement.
{"formula": "Cu2O(SO4)", "space_group": "C2/m", "property": "relaxed structure and ground state", "method": {"name": "SCAN", "program": "VASP 6.6.1", "in_general": "The crystal is relaxed with density functional theory in VASP, a plane-wave PAW code, using SCAN, a meta-GGA functional, with spin. DFT starts from a learned potential's guess (PET-MAD or PET-OMat) where that lies near the starting structure, and from the starting structure too where the guess goes far. A few collinear magnetic orders are tried wherever a moment survives, and the relaxation keeps the starting symmetry unless such an order lowers it. All this is at 0 K, for perfectly ordered crystals, without zero-point energy, spin–orbit coupling, a Hubbard U or long-range dispersion forces. VASP gives the energies, forces and stresses, and our own optimiser moves the atoms and the cell, with the stress corrected for the finite cutoff."}, "structure": {"cell": {"a": 9.34, "b": 6.274, "c": 7.621, "beta": 122.34}, "sites": [["Cu", "4e", 0.25, 0.25, 0], ["Cu", "4i", 0.0709, 0, 0.2192], ["S", "4i", 0.4002, 0, 0.6841], ["O", "4i", 0.1504, 0, 0.0214], ["O", "4i", 0.2953, 0, 0.4567], ["O", "4i", 0.3014, 0, 0.7804], ["O", "8j", 0.0121, 0.3075, 0.7482]], "relaxed_in": "SCAN", "starting_structure": "a measured one from the Crystallography Open Database", "before_relaxation": {"space_group": "C2/m", "cell": {"a": 9.37, "b": 6.319, "c": 7.639, "beta": 122.34}, "sites": [["Cu", "4e", 0.25, 0.25, 0], ["Cu", "4i", 0.0721, 0, 0.2182], ["S", "4i", 0.3976, 0, 0.6843], ["O", "4i", 0.1514, 0, 0.0217], ["O", "4i", 0.2947, 0, 0.4593], ["O", "4i", 0.2962, 0, 0.7768], ["O", "8j", 0.0084, 0.3094, 0.7502]]}}, "values": {"volume_Å3_per_atom": 11.79, "density_g_per_cm3": 4.21, "formation_energy_eV_per_atom": -1.14, "band_gap_eV": 1.17, "least_direct_gap_eV": 1.22, "magnetic_order": "ferrimagnetic", "net_spin_moment_μB_per_formula_unit": 1.0, "largest_atomic_spin_moment_μB": 0.69}, "measured": ["Measured at an unlisted temperature: a = 9.370 Å, b = 6.319 Å, c = 7.639 Å and β = 122.34° (Effenberger, Monatshefte für Chemie - Chemical Monthly, 1985; COD 9009694). The relaxed volume is 1.3% smaller. In the measured cell, the relaxed fractional coordinates put every atom within 0.05 Å of its measured place."], "notes_on_the_results": {"notes": ["Relaxed Cu₂O(SO₄): space group C2/m, 16 atoms in the primitive cell, 11.79 Å³ per atom, 4.21 g/cm³", "Neighbours: Cu1 has 6 O (2 at 1.87, 2 at 2.05 and 2 at 2.52 Å) [CuO₆ octahedron, uneven bonds, angles 79 to 101°]. Cu2 has 5 O at 1.89 to 2.14 Å [distorted CuO₅ trigonal bipyramid]. S has 4 O (1 at 1.45, 1 at 1.47 and 2 at 1.50 Å). O1 has 4 Cu (2 at 1.87, 1 at 1.89 and 1 at 2.01 Å). O2 has 1 S at 1.47 Å and 1 Cu at 1.90 Å (S–O–Cu 146°). O3 has 1 S at 1.45 Å and 2 Cu at 2.52 Å. O4 has 1 S at 1.50 Å and 2 Cu at 2.05 and 2.14 Å. The shortest Cu–Cu distance is 2.86 Å.", "Formation energy: −1.140 eV per atom, from fcc Cu (space group Fm-3m), orthorhombic S₈ (space group Fddd) and O₂ molecules.", "Magnetism: undecided, since the lowest states are too close to rank with confidence. One has opposed spins and no net moment, and the results here are for another, which is ferrimagnetic, with a net moment of 1.00 μB per formula unit (μ₀M = 0.124 T). Spins are parallel out to 2.86 Å, and opposed in half of the Cu1–Cu2 pairs at 2.98 Å and in all of the Cu1–Cu1 pairs at 3.14 Å. The moments within atomic spheres, whose radii are about 0.4 of each atom's shortest bond and so grow with it, are Cu1 0.69 and −0.65; Cu2 0.68; O1 0.18; O4 0.06 and −0.01 μB.", "No state is clearly lower than this one, of those found from 15 collinear starts. On the structure relaxed from parallel spins, rougher runs with fewer k-points give the states these energies in meV per Cu, by the share of pairs that are opposed: none of Cu2–Cu2 at 2.88 Å, half of Cu1–Cu2 at 2.96 Å, none of Cu1–Cu1 at 4.67 Å and none of Cu2–Cu2 at 4.91 Å, −7.1; none of Cu2–Cu2 at 2.88 Å, half of Cu1–Cu2 at 2.96 Å, none of Cu1–Cu1 at 4.67 Å and all of Cu2–Cu2 at 4.91 Å, −6.0; none of Cu2–Cu2 at 2.88 Å, all of Cu1–Cu2 at 2.96 Å, none of Cu1–Cu1 at 4.67 Å and none of Cu2–Cu2 at 4.91 Å, −4.7; this order (none of Cu2–Cu2 at 2.88 Å, half of Cu1–Cu2 at 2.96 Å, all of Cu1–Cu1 at 4.67 Å and none of Cu2–Cu2 at 4.91 Å), −4.2; all of Cu2–Cu2 at 2.88 Å, none of Cu1–Cu2 at 2.96 Å, all of Cu1–Cu1 at 4.67 Å and all of Cu2–Cu2 at 4.91 Å, −3.0; parallel, 0. With each relaxed and with the full k-points, this state lies 7.6 meV per Cu below parallel spins. The gap depends on the order: in SCAN and on the same k-points, the other state, with opposed spins and no net moment, has a gap that is 0.18 eV wider. The list leaves out further states, from −2.7 up.", "This order shifts atoms by up to 0.02 Å, which is averaged out in the structure above. Before that averaging, Cu2 has 5 O at 1.89 to 2.16 Å.", "Band gap (SCAN): 1.17 eV, indirect, from a point near k = (0.07, 0.72, 0) to the zone-boundary point k = (1, 0, 0). At their nearest, the two edges' k-points lie 0.29 Å⁻¹ apart. Both edges belong to the minority spin. The least direct gap within one spin is 1.22 eV, at the zone-boundary point k = (1, 0, 0). Here k is in the reciprocal axes of the conventional cell."]}, "run_times": {"this_calculation": ["VASP, SCAN single point, 6 runs (16 atoms, light settings): from 5.3 min (48 k-points) to 11 min (48 k-points, spin-polarised) on 4 vCPUs (AMD EPYC), summing to 53 min.", "VASP, SCAN single point, 16 runs (spin-polarised): from 2.4 min (16 atoms, 48 k-points, light settings) to 23 min (32 atoms, 64 k-points) on 16 vCPUs, summing to 2.1 h.", "The learned potential PET-OMat, finite-difference Hessian to precondition DFT's relaxation, 4 runs: from 11 s (16 atoms) to 13 s (32 atoms) on 4 vCPUs (AMD EPYC), summing to 49 s.", "VASP, SCAN relaxation, 4 runs (spin-polarised): from 18 min (16 atoms, 36 k-points, 4 steps) to 46 min (32 atoms, 18 k-points, 5 steps) on 16 vCPUs (AMD EPYC), summing to 1.8 h.", "VASP, SCAN single point with band energies (16 atoms, 128 k-points, bands at 238 k-points, spin-polarised): 23 min on 32 vCPUs (AMD EPYC).", "Together these used 80 vCPU-hours."]}}